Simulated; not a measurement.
{"formula": "BaCaSn", "space_group": "Pnma", "property": "Mössbauer parameters", "of": {"nucleus": "119Sn"}, "method": {"name": "r²SCAN", "program": "dft", "known_error": "In our tests its isomer shifts missed 27 measured ones by 0.12 mm/s on average, and its splittings were typically a quarter off, and too large for tin(II)."}, "notes": ["The parameters are for atoms at rest. The splitting has the sign of eQVzz, for the excited nucleus's tabulated quadrupole moment Q of −132 mb (Stone, IAEA, INDC(NDS)-0833, 2021).", "The isomer shift is against CaSnO₃ or SnO₂, from the density at the nucleus by a straight line that is fitted to measured shifts. How well it ranks similar crystals hasn't been tested.", "Spin–orbit coupling is left out, which can move the gradients at and beside Sn. In our tests it moved some heavy elements' by next to nothing, and Bi's in Bi₂Se₃ by over half."], "values": {"sites": {"Sn": {"isomer_shift_mm_per_s": 1.8, "quadrupole_splitting_mm_per_s": -0.24, "Vzz_1e21_V_per_m2": 2.8, "asymmetry": 0.33, "Vzz_axis": "towards a neighbouring Ca"}}}, "structure": {"cell": {"a": 8.898, "b": 5.318, "c": 9.674}, "sites": [["Ba", "4c", 0.0207, 0.25, 0.1818], ["Ca", "4c", 0.1441, 0.25, 0.5728], ["Sn", "4c", 0.2768, 0.25, 0.8928]], "relaxed_in": "r²SCAN", "starting_structure": "a calculated one from the Materials Project"}, "ground_state": {"method": "r²SCAN", "program": "dft", "energy_above_hull_meV_per_atom": 0, "magnetic_order": "none"}, "notes_on_the_results": {"notes": ["By Löwdin's projections, Sn's valence shell holds 1.42 s and 3.58 p electrons, of which the p orbital along the axis of Vzz holds 1.19 electrons, and the two across it 1.19 each on average. These counts move charge from anions to cations, so they compare only between sites with like neighbours, and to about 0.03 electron. So small an imbalance says little about the gradient. In a few test crystals an s electron was worth about +3.6 mm/s of shift, and a p electron −0.4.", "The remaining notes are on the crystal's structure and ground state.", "At its size, the gap in r²SCAN is typically 20 to 40% too narrow, by our tests, and can be under half the real one."]}, "run_times": {"this_property": ["r²SCAN single point with electric field gradients (12 atoms, 90 k-points): 8 s on 4 vCPUs (AMD EPYC).", "r²SCAN single point (12 atoms, 90 k-points): 21 s on 4 vCPUs (AMD EPYC).", "Together these used 1.9 vCPU-minutes."]}}